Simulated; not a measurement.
{"formula": "SrV10O15", "space_group": "Cmce", "property": "a calculation that gave no result", "of": {"calculation": "magnetocrystalline anisotropy", "settings": {"functional": "r2SCAN", "self-consistent": false}}, "method": {"name": "magnetocrystalline anisotropy, for the crystal as relaxed in r²SCAN+U (U = 1 eV on V)", "program": "dft"}, "notes": ["The remaining notes are on the crystal's structure and ground state.", "In our tests on oxides, the gap in r²SCAN with a U missed measured ones by 0.5 eV on average, and was about as often too wide as too narrow.", "r²SCAN+U can choose the wrong magnetic order, or give one to a crystal that really has none."], "caution": "The crystal's structure or ground state is in some doubt; see the notes after the results.", "structure": {"cell": {"a": 11.558, "b": 10.16, "c": 9.466}, "sites": [["Sr", "4a", 0, 0, 0], ["V", "8f", 0, 0.1785, 0.3692], ["V", "16g", 0.1246, 0.0853, 0.6431], ["V", "16g", 0.2444, 0.1661, 0.118], ["O", "4b", 0.5, 0, 0], ["O", "8d", 0.2587, 0, 0], ["O", "8e", 0.25, 0.3226, 0.25], ["O", "8f", 0, 0.1523, 0.7608], ["O", "16g", 0.122, 0.2612, 0.0047], ["O", "16g", 0.1252, 0.0875, 0.2561]], "relaxed_in": "r²SCAN+U (U = 1 eV on V)", "starting_structure": "a measured one from the Crystallography Open Database"}, "ground_state": {"method": "r²SCAN+U", "program": "dft", "energy_above_hull_meV_per_atom": 0, "magnetic_order": "antiferromagnetic", "kind_of_order_is_decided_in_this_method": false}, "notes_on_the_results": {"notes": ["The anisotropy is not settled, since the spins' response to spin–orbit coupling comes out unstable. An unstable response may be the method's fault, or the calculated collinear order may be no minimum.", "The remaining notes are on the crystal's structure and ground state.", "The magnetic order is undecided, since the lowest states are too close to rank with confidence.", "In its magnetic order, a distortion strains the crystal by up to 0.3% and shifts atoms by up to 0.01 Å, which is averaged out in the structure that is given."]}, "run_times": {"this_calculation": ["r²SCAN single point with force-theorem magnetic anisotropy, stopped by an error, 3 runs (52 atoms, 36 k-points, spin-polarised): 7.7 to 13 min each on 16 vCPUs, summing to 29 min."]}}